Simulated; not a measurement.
{"property": "core-level binding energies and their shifts (XPS)", "surface": "hydroxylated monoclinic HfO₂(-111), with 2.3 terminal OH and 2.3 bridging OH per nm²", "species": "NEt3 (triethylamine), adsorbed whole. Its N is bonded to 1 Hf of the surface.", "structure_from": "r²SCAN+rVV10 in our DFT code relaxed it, after a search with a learned potential. It's the lowest structure found in which the adsorbate stays whole, and its reactions, which may lead lower, weren't searched for. In that functional it lies at -1.16 eV from the clean slab and the free adsorbate.", "series": ["Core levels after adsorption of NEt3 on hydroxylated crystalline oxides, changing the oxide", "Core levels after adsorption of NEt3 on the metals, nitrides and oxides that meet in selective deposition, changing the surface"], "slab": "The slab was cut from the bulk crystal, with 3 trilayers, of which the lowest is held. Water was split on it, at places that were sought with the learned potential PET-MAD and ranked in r²SCAN+rVV10. Its back has the same ending, which is held too. Here its cell has 27 H, 78 O, 36 Hf, 6 C and N in all, on 1.31 nm², which makes 0.76 of the added species per nm². A terminal OH can lean over to bridge two Hf at almost no change of energy, so an adsorbate can move it. On the like face of ZrO₂ every OH is bridging.", "definition": "A binding energy is the energy that takes one electron out of that atom's core shell, with the other electrons relaxed and the nuclei held, as in the main line of an X-ray photoelectron spectrum (XPS). It counts from the clean face's vacuum level, with the substrate's own lines held where they are on the clean face, as spectra are aligned in practice. A measured spectrum counts from the sample's Fermi level, and so lies several eV lower, so it's the distances between the lines here, the substrate's included, that compare with one. A shift is this line less the other, so that a positive one is a higher binding energy. Its initial-state part is the change in the depth of the shell's Kohn–Sham level without a hole, and its final-state part is the rest, which is negative where the hole is better screened. Satellites, multiplets and vibrations are left out.", "method": "Plane-wave PAW DFT in VASP 6.6.1, in r²SCAN, HSE06 and PBEsol, all on that one structure, with a cutoff of 450 eV, real-space projectors, Gaussian smearing of 0.05 eV, the Γ point, and the Coulomb kernel cut off across the vacuum. The PAW files are H, O, Hf_sv_GW, C and N_GW. Each energy is the difference of two self-consistent total energies, with and without the hole (ΔSCF). The hole is spherical and has no spin, and the rest of the core is frozen. The runs have no spin. The electron leaves the slab. Our own classical correction turns the thin slab, with a hole in every cell, into a thick solid with one hole. It treats the hole as a charge in a layered dielectric (after Komsa and Pasquarello, Phys. Rev. Lett. 110, 095505, 2013), whose permittivity is the slab's own answer to a field in r²SCAN. With a hole the bands' fillings are held, with few or no empty bands, so VASP's warnings of too few bands and of their order are expected. The energy is minimised until a step gains under 3 meV, or for at most 16 steps (twice, if those still gain over 30), in PBEsol from the ground state's orbitals, and then in each other functional from the last one's. That aims at the state which grows out of the ground state, though where the hole pulls an empty level down, electrons can drift into it. Charges are Bader's, from critic2, and count the hole's own. They're only a rough guide to a shift, since a hole makes its atom's basin swell, and the border between two atoms of one element moves easily. So a species' gain of Bader electrons overstates what the hole draws from the slab, most of all where its atom is bonded to the surface. A bond here is a distance within about 0.4 Å of the sum of two covalent radii.", "scale": "The calculation gives only differences, so each functional is made to match one measured line of each element, which no shift depends on: N 1s at 405.52 eV in NH3 gas (as given by Jana and Herbert, 2023); C 1s at 290.84 eV in CH4 gas (as given by Wang and Chong, 2025); Hf 4f7/2 at 14.2 eV from the Fermi level in hafnium (as given by the X-Ray Data Booklet), with HSE06 made to match r²SCAN on HfCl4 gas instead; O 1s at 539.9 eV in H2O gas (as given by Ozaki et al., 2016). ", "known_errors": "Our lab check was on OH, water and small molecules on oxides, half of them on TiO₂. r²SCAN missed 14 measured shifts between two lines of one element in one sample by 0.30 eV on average, or 11% of their mean size (HSE06 by 0.31 eV and PBEsol by 0.29 eV), and by 1.1 at most, and had the right sign in 14 of the 14 of 0.2 eV or more. It missed 4 distances between lines of unlike elements by 0.34 eV on average, or 0.16% (HSE06 by 0.26 eV and PBEsol by 0.53 eV), and by 0.5 at most. That met our own marks. It had no case like this one, with such a species on this sort of substrate, so these values' errors may be larger. A transition metal's own line in a compound is less sure: r²SCAN missed 6 measured shifts of Ti, Cr, Fe and Co between gases by 0.45 eV on average, or 18% (HSE06 by 0.30 eV). The scale of Hf is set in a metallic crystal, and carries over to other materials less well. On such scales r²SCAN's binding energies of gases were off from measurements by -0.1 to +0.1 eV for Sn, -1.2 to -0.3 eV for Ti, -1.1 to -0.3 eV for Cr, +0.3 to +0.4 eV for Fe and +0.2 to +0.9 eV for Co (at most 0.3%), and no other element was tested. A distance between such a line and another element's has that error too, and shifts between like compounds should be surer. On the molecules by which we chose the PAW files, r²SCAN's shifts differed on average from those of all-electron PySCF, whose whole core relaxes, by 0.04 eV for N (1%; 8 molecules; 0.02 eV in the final-state part alone), 0.05 eV for C (1%; 10 molecules; 0.03 eV in the final-state part alone), 0.04 eV for Hf (2%; 3 molecules; 0.25 eV in the final-state part alone) and 0.03 eV for O (2%; 8 molecules; 0.05 eV in the final-state part alone). In tests on a few insulators and semiconductors, a line moved by 0.03 eV on average and 0.16 at most with the holes twice as far apart, at the same coverage (21 holes, in PBEsol); by 0.03 eV on average and 0.10 at most with a thicker slab (9 holes, in PBEsol); by 0.01 eV on average and 0.08 at most with a finer k-mesh (15 holes, in PBEsol); by 0.03 eV on average and 0.13 at most with a cutoff of 600 eV and exact projectors (9 holes, in r²SCAN). Between our thin slabs of one compound, the distance of the substrate's own lines from each other varies by up to about 0.4 eV (0.7 in SrTiO₃). No shift of a surface species from a free molecule was checked against measurements, and such a one also has the error of the face's vacuum level. The lines are for this coverage, and include the field of the species in the other cells. In three PBEsol tests outside metals, a quarter of the coverage moved a line by 0.14 to 0.37 eV, or 14 to 27% of the species' change to the vacuum level. A line also depends on its structure: bonds 0.02 Å shorter moved one molecule's Hf 4f by 0.22 eV.", "substrate": {"about": "Its own lines are of a hole on one atom near the clean slab's middle, which is only 5 Å under its outermost atoms, moved by their initial-state shifts to the mean of that element's atoms there.", "binding_energy_eV": {"Hf 4f7/2": {"r²SCAN": 21.33, "HSE06": 21.31, "PBEsol": 20.97}, "O 1s": {"r²SCAN": 535.2, "HSE06": 535.2, "PBEsol": 535.35}}, "standard_deviation_of_those_atoms'_levels_in_r²SCAN_eV": {"Hf": 0.05, "O": 0.21}, "electronic_permittivity_in_the_slab's_middle_in_r²SCAN": 4.5, "change_of_the_vacuum_level_from_the_clean_face's_in_r²SCAN_eV": -0.64}, "lines": [{"line": "N 1s", "atom": "N1", "which_is": "N in NEt3, bonded to 3 C, and to Hf of the surface", "atoms_like_it_with_itself": 1, "bond_lengths_ang": {"C": [1.49, 1.5, 1.5], "surface Hf": [2.62]}, "height_over_the_clean_face's_outermost_heavy_atom_ang": 1.1, "binding_energy_eV": {"r²SCAN": 404.57, "HSE06": 404.66, "PBEsol": 404.68}, "shifts": [{"from": "free NEt3's N bonded to 3 C", "eV": {"r²SCAN": 0.39, "HSE06": 0.43, "PBEsol": 0.34}, "initial-state_part_in_r²SCAN_eV": 1.82, "final-state_part_in_r²SCAN_eV": -1.43}], "in_r²SCAN": {"bader_charge_without_and_with_the_hole_e": [-1.1, -1.12], "species'_gain_of_bader_electrons_with_the_hole": 0.15, "correction_for_the_hole's_images_already_included_eV": 2.78}}, {"line": "C 1s", "atom": "C2", "which_is": "C in NEt3, bonded to 2 H, N and C", "atoms_like_it_with_itself": 3, "bond_lengths_ang": {"H": [1.09, 1.09], "N": [1.5], "C": [1.52]}, "height_over_the_clean_face's_outermost_heavy_atom_ang": 1.6, "binding_energy_eV": {"r²SCAN": 290.57, "HSE06": 290.63, "PBEsol": 290.56}, "shifts": [{"from": "free NEt3's C bonded to 2 H, N and C", "eV": {"r²SCAN": -0.48, "HSE06": -0.45, "PBEsol": -0.54}, "initial-state_part_in_r²SCAN_eV": 0.7, "final-state_part_in_r²SCAN_eV": -1.18}], "in_r²SCAN": {"bader_charge_without_and_with_the_hole_e": [0.28, -0.78], "species'_gain_of_bader_electrons_with_the_hole": 0.12, "range_of_the_like_atoms'_initial-state_shifts_from_this_one_eV": [-0.06, 0.15], "correction_for_the_hole's_images_already_included_eV": 2.82}}, {"line": "C 1s", "atom": "C3", "which_is": "C in NEt3, bonded to 3 H and C", "atoms_like_it_with_itself": 3, "bond_lengths_ang": {"H": [1.09, 1.09, 1.09], "C": [1.52]}, "height_over_the_clean_face's_outermost_heavy_atom_ang": 3.0, "binding_energy_eV": {"r²SCAN": 290.29, "HSE06": 290.32, "PBEsol": 290.26}, "shifts": [{"from": "free NEt3's C bonded to 3 H and C", "eV": {"r²SCAN": -0.08, "HSE06": -0.06, "PBEsol": -0.13}, "initial-state_part_in_r²SCAN_eV": 0.85, "final-state_part_in_r²SCAN_eV": -0.93}], "in_r²SCAN": {"bader_charge_without_and_with_the_hole_e": [0.0, -1.11], "species'_gain_of_bader_electrons_with_the_hole": 0.1, "range_of_the_like_atoms'_initial-state_shifts_from_this_one_eV": [-0.11, 0.06], "correction_for_the_hole's_images_already_included_eV": 3.01}}, {"line": "Hf 4f7/2", "atom": "Hf4", "which_is": "surface Hf bonded to 6 O, and to N of the species", "atoms_like_it_with_itself": 1, "bond_lengths_ang": {"O": [2.06, 2.09, 2.15, 2.17, 2.19, 2.2], "species N": [2.62]}, "height_over_the_clean_face's_outermost_heavy_atom_ang": -1.5, "binding_energy_eV": {"r²SCAN": 21.55, "HSE06": 21.58, "PBEsol": 21.18}, "shifts": [{"from": "the substrate's own line", "eV": {"r²SCAN": 0.23, "HSE06": 0.27, "PBEsol": 0.21}, "initial-state_part_in_r²SCAN_eV": 0.22, "final-state_part_in_r²SCAN_eV": 0.01}], "in_r²SCAN": {"bader_charge_without_and_with_the_hole_e": [2.66, 2.76], "correction_for_the_hole's_images_already_included_eV": 2.42}}], "agreement_of_the_functionals": {"shifts_whose_sign_they_agree_on": 3, "shifts_whose_sign_they_disagree_on": 0, "other_shifts_within_0.1_eV_of_zero_in_one_or_more": 1, "their_mean_span": "0.08 eV, or 27% of the shifts' mean size"}, "clean_face's_top_atoms'_binding_energies_in_r²SCAN_eV": ["Hf bonded to 7 O, 1.9 Å deep: 21.28", "Hf bonded to 7 O, 2.2 Å deep: 21.59", "Hf bonded to 6 O, 1.9 Å deep: 21.52"], "structure": {"about": "In Å, with z along the outward normal. The atoms with lines are numbered, and the rest of the species and the slab's nearest atoms follow.", "cell_ang": [[11.87, 0.0, 0.0], [-4.945, 11.033, 0.0], [0.0, 0.0, 25.0]], "atoms": ["N1 0.00 0.00 0.00", "C2 0.31 -1.37 0.50", "C3 -0.10 -1.75 1.92", "Hf4 0.45 -0.13 -2.58", "C 0.90 0.96 0.70", "C 0.82 2.41 0.26", "C -1.44 0.36 0.22", "C -1.86 0.90 1.59", "H 0.30 -1.07 2.68", "H 0.31 -2.74 2.13", "H -1.18 -1.81 2.04", "H 1.38 -1.50 0.38", "H -0.15 -2.07 -0.20", "H 1.92 0.61 0.55", "H 0.69 0.90 1.77", "H 1.43 2.56 -0.64", "H 1.27 3.04 1.02", "H -0.20 2.76 0.09", "H -2.03 -0.52 -0.02", "H -1.69 1.13 -0.51", "H -2.94 1.06 1.55", "H -1.40 1.86 1.81", "H -1.65 0.23 2.42", "H -2.05 -2.55 -0.58", "O 1.72 1.44 -2.96", "O 1.43 -1.09 -4.15", "O 2.25 -0.92 -1.70", "O -1.33 -0.11 -3.84", "O -0.64 1.76 -2.29", "O -0.50 -2.10 -2.39", "H 2.78 -0.17 -1.32", "O -2.86 -2.39 -1.08", "O 3.53 1.37 -1.04", "Hf 0.62 3.28 -2.98", "H -1.36 5.00 -0.55", "O -3.45 2.75 -1.69", "O 2.64 3.81 -2.78", "H -2.94 3.51 -1.31", "H 4.39 1.32 -0.61", "Hf -2.42 1.72 -3.31", "O -3.63 0.13 -2.77", "O -2.17 5.04 -1.06", "Hf -2.55 -1.72 -3.01", "Hf 3.72 1.97 -2.99", "Hf 3.18 -1.95 -3.29", "Hf -0.05 -4.11 -2.99", "O 0.17 5.29 -2.38"]}, "run_times": ["the ground state of a slab in VASP, in PBEsol and then r²SCAN and then HSE06, with its answer to a field (148 atoms): 4,296 s on 16 vCPUs (AMD EPYC).", "a core hole of a slab in VASP, in PBEsol and then r²SCAN and then HSE06, 4 runs (148 atoms): 2,094 to 2,615 s each on 16 vCPUs (Intel Xeon)."]}